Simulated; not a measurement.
{"formula": "RbCuGa2Br8", "space_group": "P-3", "property": "refractive index and optical absorption", "method": {"name": "r²SCAN+rVV10 by independent particles, moved to HSE06's gap, without excitons, local fields, phonons or spin–orbit coupling", "program": "dft", "known_error": "In our tests on 54 crystals with direct gaps over 1.2 eV, it missed the refractive index measured below the gap by 3% on average, while Abbe numbers were about a quarter too high, and absorption near the edge was often only half the measured."}, "notes": ["The onsets share the error of HSE06's gap. In our tests on 80 compounds of Cu or Ag, HSE06 missed the measured gap by 0.35 eV on average, and was usually too narrow.", "The remaining notes are on the crystal's structure and ground state.", "r²SCAN binds monovalent Cu in halides too weakly against divalent Cu and the metal, by 0.3 to 0.5 eV for each Cu atom in our tests against measurement. So it makes the real CuCl, CuBr and CuI unstable, and halides with less Cu too stable.", "r²SCAN+rVV10 puts Cu's and Ag's filled d levels too high, so such a compound's gap is typically 1 to 2 eV too narrow, and can close."], "structure": {"cell": {"a": 6.591, "c": 9.33}, "sites": [["Rb", "1a", 0, 0, 0], ["Cu", "1b", 0, 0, 0.5], ["Ga", "2d", "1/3", "2/3", 0.2559], ["Br", "2d", "1/3", "2/3", 0.0053], ["Br", "6g", -0.0024, 0.3223, 0.3318]], "relaxed_in": "r²SCAN+rVV10", "starting_structure": "a calculated one from the Alexandria database"}, "values": {"refractive_index_at_long_wavelengths": 1.91, "electronic_permittivity": 3.63, "refractive_index_at_589_nm": 1.96, "refractive_index_at_589_nm_by_polarisation": {"across c": 1.97, "along c": 1.94}, "birefringence_at_long_wavelengths": 0.018, "birefringence_at_589_nm": 0.022, "abbe_number": 22, "onset_of_direct_absorption_at_1_per_μm_eV": 3.61, "onset_above_band_gap_eV": 0.49, "onset_of_direct_absorption_at_10_per_μm_eV": 3.91, "direct_absorption_at_589_nm_per_μm": 0, "efficiency_of_an_ideal_solar_cell_0.5_μm_thick_by_direct_absorption_percent": 1.2}, "ground_state": {"method": "r²SCAN+rVV10", "program": "dft", "energy_above_hull_meV_per_atom": 23, "magnetic_order": "none"}, "notes_on_the_results": {"notes": ["Every transition is moved up by 1.36 eV, which makes the least direct gap 3.16 eV, as in HSE06. The band gap in HSE06 is 3.12 eV, and without phonons nothing is absorbed between the two.", "The transition across r²SCAN+rVV10's least direct gap, at Γ, is forbidden or nearly so: its Kane energy 2|p|²/m is under 0.01 eV. The first transition at that point whose mean Kane energy is 1 eV or more lies 1.88 eV higher.", "Direct absorption that is under 1 per μm, but can still matter in a thick piece, begins at the least direct gap of 3.16 eV.", "The polarisations' onsets lie close together: their spread, from where one reaches 1 per μm to where all do, is 0.04 eV.", "Up to 10 eV, the mean ε₂, smoothed by 0.1 eV, has 5 peaks, of which the lowest in energy and the most prominent are 2.2 at 4.1 eV, 3.4 at 6.9 eV, 5.7 at 8.9 eV and 5.5 at 9.5 eV.", "Sunlight (AM1.5G) offers 1.3 mA/cm² above the band gap of 3.12 eV, of which a film 500 nm thick on a mirror, with no reflection at its front, absorbs 0.5. With only the radiative loss of a perfect absorber with that gap, a film's efficiency would be 1.2%."]}, "run_times": {"this_property": ["HSE06 single point (12 atoms, 24 k-points): 12 s on 16 vCPUs (Intel Xeon).", "r²SCAN+rVV10 single point with independent-particle optics (12 atoms, 48 k-points, 118 bands, k·p interpolation between the k-points): 72 s on 4 vCPUs (Intel Xeon).", "r²SCAN+rVV10 single point with independent-particle optics (12 atoms, 48 k-points, 1 k-point for the optics, 23 empty bands): 41 s on 4 vCPUs (Intel Xeon).", "Together these used 11 vCPU-minutes."]}}